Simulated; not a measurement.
{"formula": "Li4FeH6", "space_group": "Im-3m", "property": "Mössbauer parameters", "of": {"nucleus": "57Fe"}, "method": {"name": "r²SCAN", "program": "dft", "known_error": "In our tests its isomer shifts missed 37 measured ones by 0.07 mm/s on average, and its splittings were typically a quarter off, but far more in FeSi, FeP and FeSe and where d orbitals are nearly degenerate."}, "notes": ["The parameters are for atoms at rest. Velocities are for the γ ray of 14.41 keV.", "The isomer shift is against α-iron, at room temperature, from the density at the nucleus by a straight line that is fitted to the measured shifts of 37 sites.", "The remaining notes are on the crystal's structure and ground state.", "The gap in r²SCAN is typically 20 to 30% too narrow, by our tests."], "caution": "The crystal's structure or ground state is in some doubt; see the notes after the results.", "structure": {"cell": {"a": 5.732}, "sites": [["Li", "8c", 0.25, 0.25, 0.25], ["Fe", "2a", 0, 0, 0], ["H", "12e", 0.2787, 0, 0]], "relaxed_in": "r²SCAN", "starting_structure": "a calculated one, made by putting other elements into a structure from the Materials Project or the Crystallography Open Database and relaxing it with the learned potential PET-OMat"}, "values": {"sites": {"Fe": {"isomer_shift_mm_per_s": 0.04, "quadrupole_splitting_mm_per_s": 0}}}, "ground_state": {"method": "r²SCAN", "program": "dft", "energy_above_hull_meV_per_atom": 11, "magnetic_order": "none"}, "notes_on_the_results": {"notes": ["By Löwdin's projections, Fe's d orbitals hold 7.28 electrons. These counts move charge from anions to cations, so they compare only between sites with like neighbours, and to about 0.03 electron.", "The remaining notes are on the crystal's structure and ground state.", "The crystal lies 11 meV per atom above another structure of this formula, one built by analogy with a form of Li₄RuH₆, in space group R-3c."]}, "run_times": {"this_property": ["r²SCAN single point with electric field gradients (11 atoms, 8×8×8 k-mesh): 5 s on 4 vCPUs (Intel Xeon).", "r²SCAN single point (11 atoms, 8×8×8 k-mesh): 7 s on 4 vCPUs (Intel Xeon).", "Together these used 48 vCPU-seconds."]}}